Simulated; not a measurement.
{"formula": "TaNi7P2", "space_group": "I4/mmm", "property": "relaxed structure and formation energy", "method": {"name": "r²SCAN", "program": "dft", "known_error": "On compounds other than oxides and halides in our tests, it missed measured formation enthalpies by 0.06 eV per atom and volumes by 1.6% on average. Its competing phases and elements may have used any of our builds. Put on one zero, their energies agreed within 0.13 meV per atom in nine of ten, but about one magnetic run in fifty ended in another state."}, "notes": ["A learned potential took the relaxation's first steps, and DFT finished it. No distortion of lower symmetry was looked for, except any that an order of spins or orbitals brings, so the crystal may be unstable against one.", "The values with spin–orbit coupling rest on a further run, with no atom moved. All the others leave it out.", "The hull is built from a list of measured and predicted phases of these elements, in the same method. Most of those were relaxed by a learned potential and then loosely by DFT, which in a few left the potential's cell as it was.", "In our tests the cohesive energies of 22 transition metals missed by 0.4 eV per atom on average, and a compound carries its elements' errors in proportion.", "The states at the Fermi level are averaged over about 0.1 eV.", "A label such as Ni1 counts that element's sites, in the structure's order.", "The formation energy is relative to bcc Ta, ferromagnetic fcc Ni and black P (measured enthalpies usually start from red P or else from white P, which lies higher).", "Our list of phases has no other structure of this formula, so none was compared."], "structure": {"cell": {"a": 3.674, "c": 17.564}, "sites": [["Ta", "2a", 0, 0, 0], ["Ni", "2b", 0, 0, 0.5], ["Ni", "4d", 0, 0.5, 0.25], ["Ni", "8g", 0, 0.5, 0.1029], ["P", "4e", 0, 0, 0.3227]], "relaxed_in": "r²SCAN", "before_relaxation": {"source": "a calculated one from the Alexandria database", "space_group": "I4/mmm", "cell": {"a": 3.709, "c": 17.751}, "sites": [["Ta", "2a", 0, 0, 0], ["Ni", "2b", 0, 0, 0.5], ["Ni", "4d", 0, 0.5, 0.25], ["Ni", "8g", 0, 0.5, 0.1031], ["P", "4e", 0, 0, 0.3227]]}}, "values": {"formation_energy_eV_per_atom": -0.428, "energy_above_hull_meV_per_atom": 33, "cohesive_energy_eV_per_atom": 5.16, "band_gap_eV": 0.0, "states_at_fermi_level_per_eV_per_atom": 0.76, "unenhanced_sommerfeld_coefficient_mJ_per_K2_per_mol_of_atoms": 1.8, "density_g_per_cm3": 9.16, "volume_Å3_per_atom": 11.86, "magnetic_order": "none", "formation_energy_with_spin_orbit_eV_per_atom": -0.431, "band_gap_with_spin_orbit_eV": 0.0, "states_at_fermi_level_with_spin_orbit_per_eV_per_atom": 0.8, "dimensions_of_bonding": 3, "is_polar": false, "nearest_neighbours_Å": {"Ni–P": 2.24, "Ni–Ni": 2.58, "Ta–Ni": 2.58}, "neighbours": {"Ta": "12 Ni (8 at 2.58 and 4 at 2.60 Å) [cuboctahedron]", "Ni1": "8 Ni at 2.58 Å and 4 Ta at 2.60 Å [cuboctahedron]", "Ni2": "4 P at 2.24 Å and 6 Ni (2 at 2.58 and 4 at 2.60 Å) [NiP₄ tetrahedron]", "Ni3": "2 P at 2.25 Å (109° apart), 2 Ta at 2.58 Å and 7 Ni (3 at 2.58 and 4 at 2.60 Å)", "P": "8 Ni (4 at 2.24 and 4 at 2.25 Å) [PNi₈ cube]"}, "shortest_distances_of_other_pairs_Å": {"Ta–Ta": 3.67}, "lowest_mixture_of_other_formulas": [{"formula": "Ni3P", "space_group": "I-4", "share_of_atoms": 0.661, "formation_energy_eV_per_atom": -0.438, "structure_is_from": "the Materials Project"}, {"formula": "TaNi3", "space_group": "I4/mmm", "share_of_atoms": 0.226, "formation_energy_eV_per_atom": -0.341, "structure_is_from": "the Materials Project"}, {"formula": "Ta5Ni4P4", "space_group": "I4/m", "share_of_atoms": 0.113, "formation_energy_eV_per_atom": -0.843, "structure_is_from": "the Materials Project"}], "energy_above_that_mixture_meV_per_atom": 33}, "notes_on_the_results": {"notes": ["Through its 4 P, Ni2 shares edges with 6 Ni, and corners with 16 Ni (Ni–P–Ni 109 to 179°). Through its 2 P, Ni3 shares an edge with 1 Ni, and corners with 12 Ni (Ni–P–Ni 70 to 179°). That count leaves out Ta.", "The relaxed crystal is itself among the listed phases, one from Alexandria.", "No lower state came from starting with parallel or opposed spins."]}, "run_times": {"relaxation_and_ground_state": ["The learned potential PET-OMat, first guess at the structure, which DFT may not use (10 atoms): 8 s on 4 vCPUs (Intel Xeon).", "r²SCAN single point, 9 runs: from 7 s (10 atoms, 72 k-points, spin-polarised) to 47 s (20 atoms, 128 k-points, spin-polarised, light settings) on 4 vCPUs (AMD EPYC), summing to 2.6 min.", "r²SCAN single point, 2 runs (20 atoms, spin-polarised, light settings): 16 s (128 k-points) and 21 s (196 k-points) on 16 vCPUs (AMD EPYC).", "r²SCAN relaxation (10 atoms, 400 k-points, 6 steps): 11 s on 16 vCPUs (AMD EPYC).", "r²SCAN single point with band energies (10 atoms, 512 k-points, bands at 184 k-points): 12 s on 16 vCPUs (AMD EPYC).", "r²SCAN single point with density of states (10 atoms, 144 k-points, 1,152-point k-mesh for the density of states): 18 s on 4 vCPUs (AMD EPYC).", "r²SCAN+SOC single point with density of states (10 atoms, 144 k-points, 1,152-point k-mesh for the density of states): 22 s on 16 vCPUs (AMD EPYC).", "Together these used 34 vCPU-minutes."]}}